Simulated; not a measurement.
{"formula": "GdPdAl", "space_group": "P-62m", "property": "electric field gradients and quadrupole couplings", "method": {"name": "r²SCAN", "program": "our DFT code", "known_error": "In our tests on 74 crystals, none a known magnet or with a U, 83 quadrupole couplings lay typically 10% from the measured ones, but small ones can be far off, and in four salts with nearly degenerate d orbitals Fe's Mössbauer splittings were mostly 1.6 to 3 times too large."}, "notes": ["The gradients are for atoms at rest. Vzz is the tensor's principal value of largest size. A coupling is the size of eQVzz/h, for the isotope's tabulated quadrupole moment Q (Stone, IAEA, INDC(NDS)-0833, 2021). A site's number counts its element's sites in the structure's order.", "Spin–orbit coupling is left out, which can move the gradients at and beside Gd. In our tests it moved some heavy elements' by next to nothing, and Bi's in Bi₂Se₃ by over half.", "The gradient at Gd is less sure than the known error says: in our tests on three metals, Gd's was 0.4 to 1.6 times the measured one.", "The gradients are those of the magnetic state, whose order, uneven filling of the orbitals or slight distortion can give a site a gradient or an asymmetry that the structure's symmetry forbids. Where it makes a site's atoms differ, the largest is given. An NQR line leaves out the hyperfine field of that order, which would split it.", "The remaining notes are on the crystal's structure and ground state.", "A real form can lie above another if it is made at high pressure or temperature. DFT can also misrank two forms, as r²SCAN puts rutile above anatase, and hcp Co above bcc.", "r²SCAN can choose the wrong magnetic order in a metal."], "caution": "Some of these results are doubtful; see the notes after them.", "structure": {"cell": {"a": 7.095, "c": 4.165}, "sites": [["Gd", "3f", 0.4177, 0, 0], ["Pd", "1a", 0, 0, 0], ["Pd", "2d", "1/3", "2/3", 0.5], ["Al", "3g", 0.768, 0, 0.5]], "relaxed_in": "r²SCAN", "starting_structure": "a calculated one from the Materials Project"}, "values": {"sites": {"Gd": {"Vzz_1e21_V_per_m2": -6.67, "asymmetry": 0.86, "isotope": "155Gd", "quadrupole_coupling_size_MHz": 205, "highest_NQR_line_MHz": 114}, "Pd1": {"Vzz_1e21_V_per_m2": -7.24, "asymmetry": 0.0, "isotope": "105Pd", "quadrupole_coupling_size_MHz": 116, "highest_NQR_line_MHz": 34.7}, "Pd2": {"Vzz_1e21_V_per_m2": 13.4, "asymmetry": 0.0, "isotope": "105Pd", "quadrupole_coupling_size_MHz": 213, "highest_NQR_line_MHz": 64.0}, "Al": {"Vzz_1e21_V_per_m2": -1.06, "asymmetry": 0.34, "Vzz_axis": "along c", "isotope": "27Al", "quadrupole_coupling_size_MHz": 3.75, "highest_NQR_line_MHz": 1.1}}}, "ground_state": {"method": "r²SCAN", "program": "our DFT code", "energy_above_hull_meV_per_atom": 11, "magnetic_order": "ferromagnetic", "kind_of_order_is_decided_in_this_method": false}, "notes_on_the_results": {"notes": ["By Löwdin's projections, Al's p orbital along the axis of Vzz holds 0.85 electrons, and the two across it 0.76 each on average. These counts move charge from anions to cations, so they compare only between sites with like neighbours, and to about 0.03 electron. In our tests an imbalance of under 0.2 electron followed the gradient poorly.", "The gradient at Pd1 and Pd2 is what is left of large parts that cancel. In our repeats of gradients over 0.3 × 10²¹ V/m² that passed our other checks, our DFT code's and VASP's sizes differed by over a quarter at 3 of 36 sites of Pd and 12 of 55 of Pt.", "At Gd, Pd1 and Pd2, a coarser mesh of k-points may change the gradient by up to a quarter, or by 0.04 × 10²¹ V/m² where it is small.", "Where the asymmetry is near 1, Vzz's sign and axis say little.", "The remaining notes are on the crystal's structure and ground state.", "The crystal lies 11 meV per atom above another structure of this formula, one built by analogy with a form of TbPdAl, in space group Pnma.", "The magnetic order is undecided, since the lowest states are too close to rank with confidence."]}, "run_times": {"this_property": ["Our DFT code, r²SCAN single point with electric field gradients, 2 runs (9 atoms, spin-polarised): 71 s (1,215 k-points) and 3.3 min (2,880 k-points) on 16 vCPUs (AMD EPYC).", "Our DFT code, r²SCAN single point (9 atoms, 576 k-points, spin-polarised): 2.9 min on 4 vCPUs (AMD EPYC).", "Together these used 83 vCPU-minutes."]}}